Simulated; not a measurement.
{"formula": "Zn2TeSe", "space_group": "R3m", "property": "point defect", "of": {"defect": "Al on Zn's site", "site": ["Zn", "3a", 0, 0, 0]}, "method": {"name": "r²SCAN+rVV10 supercell at one k-point, searched from several starting structures in PBEsol, corrected for its size, and set against HSE06's band edges", "program": "VASP 6.6.1, with our DFT code for the band edges and the permittivity, and pydefect 0.10.1 for the correction", "known_error": "Twenty donors' levels were 0.15 eV from measured ones on average, but the seven deeper than 0.1 eV were 0.4 off and the worst 1.4; formation energies were 0.5 eV off for Schottky and Frenkel pairs, nearly all in halides, and a like calculation of neutral oxygen vacancies was 0.8 eV off."}, "notes": ["Charges from +1 to −1 were calculated, in a supercell of 48 atoms whose images lie 11.0 Å apart. There, at one mean-value k-point, away from Γ, VASP relaxed twelve defect structures with PBEsol, and then, with r²SCAN+rVV10, the best at each charge that the defect held. A relaxation stops, often at its first step in the second functional, once it is predicted to gain under 4 meV more in the first or 8 meV in the second, and that gain is counted. One that runs out of steps may have up to 50 meV left. The size correction (after Kumagai and Oba) uses a static permittivity of 10.0 to 10.2 by axis. Of two sites it is on the one that is lowest at a charge of +1, by 0.12 eV in PBEsol. Its other charges were started only there, and on another site its levels may differ.", "Only the nearest neighbours are listed, so longer bonds may be left out.", "The remaining notes are on the crystal's structure and ground state.", "Without spin–orbit coupling, a narrow gap in r²SCAN+rVV10 of a compound of Sb, Te, Hg or Tl can be too wide as well as too narrow.", "With spin–orbit coupling a gap in r²SCAN+rVV10 is usually too narrow, so it needn't be nearer the real one than the gap without."], "caution": "Some of these results are doubtful; see the notes after them.", "structure": {"cell": {"a": 4.151, "c": 20.311}, "sites": [["Zn", "3a", 0, 0, 0], ["Zn", "3a", 0, 0, 0.4894], ["Te", "3a", 0, 0, 0.6189], ["Se", "3a", 0, 0, 0.1201]], "relaxed_in": "r²SCAN+rVV10", "starting_structure": "a calculated one from the Materials Project"}, "values": {"host_band_gap_eV": 1.55, "stable_charges": [1, 0], "transition_levels": [{"charges": "+1/0", "above_valence_band_eV": 1.53, "below_conduction_band_eV": 0.02, "kind": "shallow donor"}], "formation_energy_with_fermi_level_at_valence_band_top_eV": {"+1": -0.73, "0": 0.8}, "formation_energy_with_fermi_level_in_mid_gap_eV": 0.05, "growth_for_these_energies": {"favours_the_defect": "most", "chemical_potentials_from_elements_at_0_K_eV": {"Al": -0.1, "Zn": 0.0}, "in_equilibrium_with": ["the phases into which the crystal would decompose, in its place", "elemental Zn", "solid ZnSe from the Materials Project", "solid ZnAl₂Se₄ from the Materials Project"]}}, "ground_state": {"method": "r²SCAN+rVV10", "program": "our DFT code", "energy_above_hull_meV_per_atom": 31, "magnetic_order": "none"}, "notes_on_the_results": {"notes": ["Aligned by the mean electrostatic potential, HSE06's valence-band top lies 0.26 eV below r²SCAN+rVV10's, and its conduction-band bottom 0.26 eV above r²SCAN+rVV10's, whose gap is 1.02 eV with the supercell's settings. These values leave out spin–orbit coupling, which narrows the ground state's gap by 0.26 eV. Unless it is said below, a deep level stays put while those edges move, so its depth changes by that edge's shift.", "The level (+1/0) is shallow: no deeper state of its electron was found by a search that began in PBEsol, and a hydrogen-like model with a calculated band mass of 0.14 free-electron masses binds it by roughly 0.019 eV.", "At a charge of +1, it has 1 Se at 2.42 Å and 3 Te at 2.61 Å, where Zn had 1 Se at 2.44 Å and 3 Te at 2.59 Å.", "These energies put the crystal 31 meV per atom above its competing phases of other formulas, so it is taken as level with them, which narrows the chemical potentials' range or fixes them.", "At a charge of −1 the extra electrons spread widely from each of the search's usual starting structures that settled in PBEsol, whose conduction band lies too low. So four distorted starting structures were relaxed again at a k-point where that band lies 0.50 eV higher. The lowest structure that kept those electrons localised was relaxed in r²SCAN+rVV10 at the usual k-point, and kept them there too.", "With the Fermi level at the valence-band top, the formation energy is 3.23 eV at a charge of −1. By these runs that charge is never stable, and in a larger cell the defect may not keep it.", "With the Fermi level less than 0.73 eV above the valence-band top its energy is below zero, so it would form until it had pushed the Fermi level back.", "The remaining notes are on the crystal's structure and ground state.", "Another structure of this formula, one from Alexandria in space group I-42d, lies 17 meV per atom below the crystal."]}, "run_times": {"this_property": ["Our DFT code, r²SCAN single point, 2 runs (4 atoms): 4 s (108 k-points) and 7 s (392 k-points) on 4 vCPUs.", "Our DFT code, r²SCAN single point with band energies, 3 runs (4 atoms): from 5 s (108 k-points, bands at 68 k-points) to 9 s (108 k-points, bands at 3 k-points) on 4 vCPUs, summing to 19 s.", "Our DFT code, HSE06 single point (4 atoms, 196 k-points): 26 s on 16 vCPUs (Intel Xeon).", "Our DFT code, r²SCAN DFPT Γ-point phonons, permittivity and Born charges with their ground state (4 atoms, 256 k-points, 864-point k-mesh for the density and further k-points of its own for the field's response): 2.5 min on 4 vCPUs (Intel Xeon Platinum 8488C).", "pydefect, finite-size charge corrections, 12 runs: 2 to 3 s each on 4 vCPUs, summing to 31 s.", "Its runs, timed or not, include those on the perfect crystal, and any on an element, but not those behind its hull of competing phases."]}}